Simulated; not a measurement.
{"series": "The step along [-12-10] (that of faces tilted towards (0001)) between (10-11) terraces, on the (30-34) faces of hcp crystals", "what_changes": "the crystal", "about": "These values are gathered from the members' own records, and the series may have further members that aren't given here. A pair of members is compared in the methods that have both. The methods disagree on it if two put it in opposite orders, each by more than any stated margin, and it's otherwise too close to tell if one is within that margin. Signs are counted likewise. A percentage is null where the mean size is within the margin. Agreement between methods doesn't show that they're right.", "quantities": [{"quantity": "the step's energy, in meV/Å, with its lowest ending", "methods_and_checks": [{"for": ["Co"], "about": "Single points in VASP on PBEsol's structures, each stretched to the method's own bulk lattice, at 0 K and with no reconstruction. The slabs are about 18 Å thick, with 0.3 eV of smearing. The method missed our check against 13 measured step energies: r²SCAN+rVV10 was within 20% on Cu, Ag, Pt and Pb, but far off on TiN(111) and Nb(110). Its dipoles were 28% and 76% under two measured ones. For cobalt, r²SCAN+rVV10 may be unreliable. Unlike PBEsol, RPBE and the LDA, it puts the fcc crystal below the hcp one in our runs, and its energies of steps on fcc Co(100) are 53 to 71% above PBEsol's."}, {"for": ["Ru"], "about": "Single points in VASP on PBEsol's structures, each stretched to the method's own bulk lattice, at 0 K and with no reconstruction. The slabs are about 18 Å thick, with 0.3 eV of smearing. The method missed our check against 13 measured step energies: r²SCAN+rVV10 was within 20% on Cu, Ag, Pt and Pb, but far off on TiN(111) and Nb(110). Its dipoles were 28% and 76% under two measured ones."}], "members": [{"member": "Co", "note": "Of the first ending: The single points leave forces of up to 0.50 eV/Å in r²SCAN+rVV10, so relaxing further in that method would change the energy more than usual.", "r²SCAN+rVV10": 98.6, "PBEsol": 106.8, "RPBE": 78.6, "LDA": 119.1}, {"member": "Ru", "r²SCAN+rVV10": 143.9, "PBEsol": 148.0, "RPBE": 115.0, "LDA": 157.3}], "agreement": {"margin": 3.0, "all methods": {"on_each_member's_sign": {"agree": 2, "disagree": 0}, "on_each_pair's_order": {"agree": 1, "disagree": 0}}, "PBEsol against r²SCAN+rVV10": {"on_each_member's_sign": {"agree": 2, "disagree": 0}, "on_each_pair's_order": {"agree": 1, "disagree": 0}, "mean_difference": 6.15, "mean_absolute_difference_as_percent_of_the_mean_size": 5.1, "mean_absolute_difference_in_changes_between_members_as_percent_of_their_mean_size": 9.1}, "RPBE against r²SCAN+rVV10": {"on_each_member's_sign": {"agree": 2, "disagree": 0}, "on_each_pair's_order": {"agree": 1, "disagree": 0}, "mean_difference": -24.5, "mean_absolute_difference_as_percent_of_the_mean_size": 20.2, "mean_absolute_difference_in_changes_between_members_as_percent_of_their_mean_size": 19.6}, "LDA against r²SCAN+rVV10": {"on_each_member's_sign": {"agree": 2, "disagree": 0}, "on_each_pair's_order": {"agree": 1, "disagree": 0}, "mean_difference": 17.0, "mean_absolute_difference_as_percent_of_the_mean_size": 14.0, "mean_absolute_difference_in_changes_between_members_as_percent_of_their_mean_size": 15.7}}}, {"quantity": "the step's dipole, in debye for each period, with its lowest ending", "methods_and_checks": [{"for": ["Co"], "about": "Single points in VASP on PBEsol's structures, each stretched to the method's own bulk lattice, at 0 K and with no reconstruction. The slabs are about 18 Å thick, with 0.3 eV of smearing. The method missed our check against 13 measured step energies: r²SCAN+rVV10 was within 20% on Cu, Ag, Pt and Pb, but far off on TiN(111) and Nb(110). Its dipoles were 28% and 76% under two measured ones. For cobalt, r²SCAN+rVV10 may be unreliable. Unlike PBEsol, RPBE and the LDA, it puts the fcc crystal below the hcp one in our runs, and its energies of steps on fcc Co(100) are 53 to 71% above PBEsol's."}, {"for": ["Ru"], "about": "Single points in VASP on PBEsol's structures, each stretched to the method's own bulk lattice, at 0 K and with no reconstruction. The slabs are about 18 Å thick, with 0.3 eV of smearing. The method missed our check against 13 measured step energies: r²SCAN+rVV10 was within 20% on Cu, Ag, Pt and Pb, but far off on TiN(111) and Nb(110). Its dipoles were 28% and 76% under two measured ones."}], "members": [{"member": "Co", "note": "Of the first ending: The single points leave forces of up to 0.50 eV/Å in r²SCAN+rVV10, so relaxing further in that method would change the energy more than usual.", "r²SCAN+rVV10": 0.088, "PBEsol": 0.13, "LDA": 0.135}, {"member": "Ru", "r²SCAN+rVV10": 0.187, "PBEsol": 0.179, "RPBE": 0.167, "LDA": 0.175}], "agreement": {"margin": 0.02, "all methods": {"on_each_member's_sign": {"agree": 2, "disagree": 0}, "on_each_pair's_order": {"agree": 1, "disagree": 0}}, "PBEsol against r²SCAN+rVV10": {"on_each_member's_sign": {"agree": 2, "disagree": 0}, "on_each_pair's_order": {"agree": 1, "disagree": 0}, "mean_difference": 0.017, "mean_absolute_difference_as_percent_of_the_mean_size": 18.2, "mean_absolute_difference_in_changes_between_members_as_percent_of_their_mean_size": 50.5}, "LDA against r²SCAN+rVV10": {"on_each_member's_sign": {"agree": 2, "disagree": 0}, "on_each_pair's_order": {"agree": 1, "disagree": 0}, "mean_difference": 0.0175, "mean_absolute_difference_as_percent_of_the_mean_size": 21.5, "mean_absolute_difference_in_changes_between_members_as_percent_of_their_mean_size": 59.6}}}]}